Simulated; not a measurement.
{"formula": "LaNiB3O7", "space_group": "Cmme", "property": "band gap and magnetic moments under pressure", "method": {"name": "r²SCAN+U (U = 2.4 eV on Ni), from cells of slightly less and more volume with the shape and atoms relaxed, at 0 K", "program": "dft", "known_error": "In our tests of r²SCAN on nine mostly stiff crystals without moments, the gap's dE/d ln V was on average 1.0 eV from the measured one and its dE/dP 7 meV per GPa, though a soft crystal's error per GPa can be many times that, and those tests say nothing of a magnet's slopes."}, "notes": ["The remaining notes are on the crystal's structure and ground state.", "In our tests on oxides of divalent Mn or Ni, the gap in r²SCAN with a U was mostly too narrow, by up to 1.8 eV.", "r²SCAN+U can choose the wrong magnetic order, or give one to a crystal that really has none."], "caution": "Some of these results are doubtful; see the notes after them.", "values": {"gap_slope_with_pressure_meV_per_GPa": null, "gap_slope_with_log_volume_eV": null, "least_direct_gap_slope_with_log_volume_eV": null, "log_moment_slope_with_log_volume": 0.0, "hydrostatic_bulk_modulus_GPa": 206}, "structure": {"cell": {"a": 8.032, "b": 11.842, "c": 4.605}, "sites": [["La", "4e", 0.25, 0.25, 0], ["Ni", "4c", 0, 0, 0], ["B", "4b", 0.25, 0, 0.5], ["B", "8m", 0, 0.135, 0.4598], ["O", "4g", 0, 0.25, 0.3258], ["O", "8m", 0, 0.1398, 0.7636], ["O", "16o", 0.1475, 0.0758, 0.3177]], "relaxed_in": "r²SCAN+U (U = 2.4 eV on Ni)", "starting_structure": "a calculated one from the Open Quantum Materials Database"}, "ground_state": {"method": "r²SCAN+U", "program": "dft", "energy_above_hull_meV_per_atom": 0, "band_gap_eV": 3.93, "magnetic_order": "antiferromagnetic"}, "notes_on_the_results": {"notes": ["With 2% less and more volume (steps of 0.02 in ln V), and the shape and atoms relaxed, in the same magnetic order, the pressure changes by +4.30 and −3.95 GPa, which is a bulk modulus of 206 GPa. Each 1% of volume changes a by 0.36%, b by 0.26% and c by 0.38%.", "The r²SCAN+U gap changes by −14 meV when squeezed and by +5 meV when stretched. Those make no single slope. The squeezed side alone gives a dE/d ln V of 0.69 eV and the stretched side 0.25, and neither counts as a result.", "The least direct gap changes by −15 meV when squeezed and by +6 meV when stretched. Those make no single slope. The squeezed side alone gives a dE/d ln V of 0.73 eV and the stretched side 0.30, and neither counts as a result.", "The integral of the spin density's size, which is 0.17 μB per atom, changes by 0.00% when squeezed and by 0.00% when stretched, so d ln m/d ln V is 0.00."]}, "run_times": {"this_property": ["r²SCAN+U relaxation in a fixed cell, 6 runs (24 atoms, 192 k-points, spin-polarised): from 28 s (2 steps) to 61 s (5 steps) on 16 vCPUs (AMD EPYC), summing to 4.6 min.", "r²SCAN+U single point with band energies, 3 runs (24 atoms, 192 k-points, spin-polarised): from 22 s to 31 s (both of those: bands at 44 k-points) on 16 vCPUs (AMD EPYC), summing to 80 s.", "Together these used 95 vCPU-minutes."]}}